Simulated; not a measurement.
{"formula": "TiPd3Zn2", "space_group": "P4/mmm", "property": "magnetic moments under pressure", "method": {"name": "r²SCAN, from cells of slightly less and more volume with the shape and atoms relaxed, at 0 K", "program": "dft", "known_error": "In our tests of r²SCAN on three strongly magnetic metals, the net moment's fall with pressure was within 12% of the measured one in two of them, but three times too small in YFe₂, and in 29 crystals whose d ln m/d ln V was 1 or more, another meta-GGA found no magnetic order in half, and typically differed by a factor of two in the rest."}, "notes": ["The remaining notes are on the crystal's structure and ground state.", "r²SCAN can give a metal moments that are too large, or that the real one lacks, and can choose the wrong order."], "caution": "The crystal's structure or ground state is in some doubt; see the notes after the results.", "structure": {"cell": {"a": 2.879, "c": 10.441}, "sites": [["Ti", "1a", 0, 0, 0], ["Pd", "1d", 0.5, 0.5, 0.5], ["Pd", "2h", 0.5, 0.5, 0.1788], ["Zn", "2g", 0, 0, 0.34]], "relaxed_in": "r²SCAN", "starting_structure": "a calculated one from the Alexandria database"}, "values": {"log_moment_slope_with_log_volume": 0.69, "hydrostatic_bulk_modulus_GPa": 163}, "ground_state": {"method": "r²SCAN", "program": "dft", "energy_above_hull_meV_per_atom": 25, "magnetic_order": "ferromagnetic", "kind_of_order_is_decided_in_this_method": false}, "notes_on_the_results": {"notes": ["With 2% less and more volume (steps of 0.02 in ln V), and the shape and atoms relaxed, in the same magnetic order, the pressure changes by +3.42 and −3.09 GPa, which is a bulk modulus of 163 GPa. Each 1% of volume changes a by 0.33% and c by 0.34%.", "The integral of the spin density's size, which is 0.14 μB per atom, changes by −1.31% when squeezed and by +1.45% when stretched, so d ln m/d ln V is 0.69. The net moment changes by −0.009 and +0.011 μB per formula unit.", "The remaining notes are on the crystal's structure and ground state.", "The magnetic order is undecided, since the lowest states are too close to rank with confidence."]}, "run_times": {"this_property": ["r²SCAN relaxation in a fixed cell, 5 runs (6 atoms, 972 k-points, spin-polarised): from 11 s (1 step) to 15 s (4 steps) on 16 vCPUs (AMD EPYC), summing to 67 s."]}}